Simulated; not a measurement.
{"formula": "CuRhAsO6", "space_group": "Cc", "property": "a calculation that gave no result", "of": {"calculation": "magnetocrystalline anisotropy", "settings": {"functional": "r2SCAN", "self-consistent": false}}, "method": {"name": "magnetocrystalline anisotropy, for the crystal as relaxed in r²SCAN+U (U = 3 eV on Cu)", "program": "dft"}, "notes": ["The remaining notes are on the crystal's structure and ground state.", "r²SCAN+U can choose the wrong magnetic order, or give one to a crystal that really has none.", "Where Cu is beyond divalent, the gap and the moments can be false: r²SCAN with a U gave both to LaCuO₃, whose films are paramagnetic metals (Wang et al., arXiv:2504.07369, 2025).", "With a U, an order of the d orbitals can distort a crystal far more than it really does."], "caution": "The crystal's structure or ground state is in some doubt; see the notes after the results.", "structure": {"cell": {"a": 5.064, "b": 8.394, "c": 8.772, "beta": 95.66}, "sites": [["Cu", "4a", 0, 0.0003, 0], ["Rh", "4a", 0.0012, 0.3373, 0.7512], ["As", "4a", 0.0008, 0.327, 0.2508], ["O", "4a", 0.123, 0.4898, 0.1359], ["O", "4a", 0.1496, 0.1769, 0.1342], ["O", "4a", 0.1766, 0.1716, 0.6367], ["O", "4a", 0.3227, 0.3263, 0.3667], ["O", "4a", 0.3495, 0.3229, 0.8684], ["O", "4a", 0.3768, 0.0111, 0.8656]], "relaxed_in": "r²SCAN+U (U = 3 eV on Cu)", "starting_structure": "a calculated one from the Alexandria database"}, "ground_state": {"method": "r²SCAN+U", "program": "dft", "energy_above_hull_meV_per_atom": 106, "magnetic_order": "antiferromagnetic"}, "notes_on_the_results": {"notes": ["The anisotropy is not settled, since the spins' response to spin–orbit coupling comes out unstable. An unstable response may be the method's fault, or the calculated collinear order may be no minimum.", "The remaining notes are on the crystal's structure and ground state.", "The crystal's structure is within 0.1 Å of space group C2/c.", "The crystal's relaxation began in space group P-31c with 18 atoms in the primitive cell, and didn't keep that symmetry.", "The crystal has moments on Rh, which has no U, and in our tests on such compounds so narrow a gap in r²SCAN+U was typically a seventh of HSE06's.", "The ground state leaves out spin–orbit coupling, which is strong on Rh, and can change or remove the moments, and with them the order and any gap."]}, "run_times": {"this_calculation": ["r²SCAN single point with force-theorem magnetic anisotropy, stopped by an error, 3 runs (18 atoms, 108 k-points, spin-polarised): 1.7 to 2.8 min each on 16 vCPUs (AMD EPYC), summing to 6.5 min."]}}